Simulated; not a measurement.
{"formula": "CaGeS2", "space_group": "Pmc2_1", "property": "piezoelectric response", "method": {"name": "r²SCAN, from the Berry phases and stresses of strained cells, the Born charges and the vibrations at Γ, at 0 K", "program": "dft", "known_error": "In our tests of r²SCAN on three crystals like wurtzite, d₃₃ was 2 to 20% from the measured one, and a soft crystal's coefficients, or those whose electrons' and atoms' parts largely cancel, can be much further off."}, "notes": ["The coefficients are the independent ones of one domain, in Voigt's notation, with x along a and y in the plane of a and b. e is for a held strain, and d for a free crystal. Both change sign in the inverted crystal."], "values": {"largest_longitudinal_e_C_per_m2": 1.45, "largest_longitudinal_d_pC_per_N": 23.3, "largest_shear_d_pC_per_N": 32.1, "size_of_hydrostatic_d_pC_per_N": 25.4, "largest_longitudinal_g_mV_m_per_N": 115, "largest_thickness_coupling_k2_percent": 11.9, "largest_shear_thickness_coupling_k2_percent": 8.1, "largest_clamped_film_e31f_C_per_m2": 0.98, "largest_harvesting_figure_GPa": null, "e_C_per_m2": {"e15": -0.58, "e24": -0.44, "e31": -0.14, "e32": -1.09, "e33": -1.45}, "d_pC_per_N": {"d15": -17.8, "d24": -27.8, "d31": 12.6, "d32": -19.5, "d33": -18.5}, "elastic_constants_GPa": {"C11": 99.5, "C12": 47.4, "C13": 25.5, "C22": 80.0, "C23": 6.8, "C33": 88.2, "C44": 15.7, "C55": 32.7, "C66": 54.4}}, "structure": {"cell": {"a": 3.929, "b": 3.971, "c": 10.846}, "sites": [["Ca", "2a", 0, 0.1901, 0], ["Ge", "2b", 0.5, 0.3786, 0.2346], ["S", "2a", 0, 0.2402, 0.7252], ["S", "2b", 0.5, 0.3097, 0.4454]], "relaxed_in": "r²SCAN", "starting_structure": "a calculated one from the Open Quantum Materials Database"}, "ground_state": {"method": "r²SCAN", "program": "dft", "energy_above_hull_meV_per_atom": 87, "magnetic_order": "none"}, "notes_on_the_results": {"notes": ["The longitudinal e is largest in size along c, at −1.45 C/m². Of that, −0.89 comes from the electrons with the atoms held, and −0.56 from the atoms' shifts, to which the vibration at 42 cm⁻¹ (40% Ge, 37% S and 23% Ca, by kinetic energy) gives −1.06.", "A plate's most nearly longitudinal thickness vibration has a coupling k² of up to 11.9%, with the plate's normal along (x, y, z) = (0.00, 0.67, 0.74). Along it, the static permittivity with the cell held is 20.7, and the stiffness against stretching is 62 GPa. A shear thickness vibration's k² is up to 8.1%, with the normal along b. Its motion is along (x, y, z) = (0.00, 0.00, 1.00), with an e of 0.44 C/m² in size and a stiffness at zero field of 15.7 GPa. The static permittivity along that normal is 15.6.", "In a film that its substrate holds in the plane, the transverse coefficient e₃₁,f, which is the charge on its faces for a stretch in the plane, is up to 0.98 C/m² in size, with the film's normal along c. With that normal, e₃₁,f is −0.98 C/m² for a stretch along (x, y, z) = (0.00, 1.00, 0.00), against +0.28 for one across that. Of the −0.98, +0.28 comes from the electrons with the atoms held, and −1.26 from the atoms' shifts, to which the vibration at 42 cm⁻¹ (40% Ge, 37% S and 23% Ca, by kinetic energy) gives −0.79. Its square over the permittivity is too unsure to count as a result, since a small error in the forces would change that by more than a quarter.", "In size, the largest longitudinal d is 23.3 pC/N, along (x, y, z) = (0.00, 0.67, 0.74). The largest voltage coefficient g of a plate with electrodes on its faces, which is d over the free crystal's permittivity, both along its normal, is 115 mV m/N, along (x, y, z) = (0.00, 0.80, 0.60). The largest shear coefficient of any cut is 32.1 pC/N in size, with the field along c, and the shear in the plane normal to the field. The hydrostatic coefficient, which is the polarisation that an equal pressure on all sides gives, is 25.4 pC/N in size. The least principal strain coefficient for a field along the polar axis is too unsure to count as a result, since a small error in the forces would change it by more than a quarter. The smaller entries of d are as uncertain, though the largest is firm.", "Those oversensitive figures came out as follows: e₃₁,f²/ε 3.9 GPa and the least principal strain coefficient −12.6 pC/N.", "The remaining notes are on the crystal's structure and ground state.", "At its size, the gap in r²SCAN is typically 20 to 40% too narrow, by our tests, and can be under half the real one."]}, "run_times": {"this_property": ["r²SCAN DFPT Γ-point phonons, permittivity and Born charges with their ground state (8 atoms, 128 k-points, 1,000-point k-mesh for the density and further k-points of its own for the field's response): 48 s on 16 vCPUs (AMD EPYC).", "r²SCAN single point with Berry-phase polarisation (8 atoms, 720 k-points): 32 s on 4 vCPUs (Intel Xeon).", "r²SCAN single point with Berry-phase polarisation, 6 runs (8 atoms, 720 k-points): 9 to 27 s each on 16 vCPUs, summing to 1.9 min.", "Together these used 45 vCPU-minutes."]}}